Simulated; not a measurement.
{"formula": "Ca2AgO3", "space_group": "C2/m", "property": "band gap", "method": {"name": "HSE06, without phonons or spin–orbit coupling", "program": "dft", "known_error": "We have no test on such magnets, and in our tests on 44 magnetic insulators of 3d metals HSE06 missed the measured gap by 0.7 eV on average."}, "notes": ["Whether the gap is direct is judged in the zone of the magnetic cell, which is twice as large as the crystal's primitive cell and folds its bands.", "The remaining notes are on the crystal's structure and ground state.", "r²SCAN can choose the wrong magnetic order, or give one to a crystal that really has none."], "caution": "The crystal's structure or ground state is in some doubt; see the notes after the results.", "values": {"band_gap_eV": 1.39, "gap_type": "indirect", "least_direct_gap_eV": 1.53, "sizes_of_the_largest_moments_within_atomic_spheres_μB": {"Ag": 0.34, "O": 0.12}}, "structure": {"cell": {"a": 10.363, "b": 4.633, "c": 3.444, "beta": 102.18}, "sites": [["Ag", "2a", 0, 0, 0], ["Ca", "4i", 0.3346, 0, 0.3451], ["O", "2b", 0, 0.5, 0], ["O", "4i", 0.1743, 0, 0.746]], "relaxed_in": "r²SCAN", "starting_structure": "a calculated one from the Alexandria database"}, "ground_state": {"method": "r²SCAN", "program": "dft", "energy_above_hull_meV_per_atom": 39, "band_gap_eV": 0.23, "magnetic_order": "antiferromagnetic"}, "notes_on_the_results": {"notes": ["The remaining notes are on the crystal's structure and ground state.", "Learned potentials relaxed some other structures of this formula and put them higher, and DFT didn't calculate them, so one may still be lower."]}, "run_times": {"this_property": ["HSE06 single point with band energies, 2 runs (12 atoms, 48 k-points, spin-polarised): 37 s (bands at 11 k-points) and 45 s (bands at 7 k-points) on 16 vCPUs (AMD EPYC)."]}}